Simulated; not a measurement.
{"formula": "Ba12Pt2Ag5", "space_group": "C2/m", "property": "relaxed structure and formation energy", "method": {"name": "r²SCAN", "program": "our DFT code", "known_error": "On alloys and other crystals with few anions or none in our tests, it missed measured formation enthalpies by 0.05 eV per atom and volumes by 1.5% on average. Its competing phases and elements may have used any of our builds. Put on one zero, their energies agreed within 0.13 meV per atom in nine of ten, but about one magnetic run in fifty ended in another state."}, "notes": ["A learned potential took the relaxation's first steps, and DFT finished it. No distortion of lower symmetry was looked for, except any that an order of spins or orbitals brings, so the crystal may be unstable against one.", "The values with spin–orbit coupling rest on a further run, with no atom moved. All the others leave it out. In our tests on six compounds, our DFT code and VASP differed by 0.01 eV per atom on average in the coupling's effect on the formation energy.", "The hull is built from a list of measured and predicted phases of these elements, in the same method. Most of those were relaxed by a learned potential and then loosely by DFT, which in a few left the potential's cell as it was.", "In our tests the cohesive energies of 22 transition metals missed by 0.4 eV per atom on average, and a compound carries its elements' errors in proportion.", "The states at the Fermi level are averaged over about 0.1 eV.", "A label such as Ba1 counts that element's sites, in the structure's order.", "The formation energy is relative to bcc Ba, fcc Pt and fcc Ag.", "Our list of phases has no other structure of this formula, so none was compared."], "values": {"formation_energy_eV_per_atom": -0.333, "energy_above_hull_meV_per_atom": 51, "cohesive_energy_eV_per_atom": 2.97, "band_gap_eV": 0.0, "states_at_fermi_level_per_eV_per_atom": 0.68, "unenhanced_sommerfeld_coefficient_mJ_per_K2_per_mol_of_atoms": 1.6, "density_g_per_cm3": 4.96, "volume_Å3_per_atom": 45.4, "magnetic_order": "none", "formation_energy_with_spin_orbit_eV_per_atom": -0.319, "band_gap_with_spin_orbit_eV": 0.0, "states_at_fermi_level_with_spin_orbit_per_eV_per_atom": 0.68, "dimensions_of_bonding": 3, "is_polar": false, "nearest_neighbours_Å": {"Ba–Pt": 3.09, "Ba–Ag": 3.25}, "neighbours": {"Ba1": "2 Pt at 3.09 Å and 1 Ag at 3.25 Å", "Ba2": "2 Pt at 3.12 Å and 2 Ag at 3.42 and 3.69 Å", "Ba3": "4 Ag at 3.45 to 3.58 Å and 5 Ba at 4.23 to 4.65 Å", "Ba4": "1 Pt at 3.09 Å, 3 Ag (1 at 3.43, 1 at 3.48 and 1 at 3.59 Å) and 7 Ba at 4.12 to 4.47 Å", "Pt": "6 Ba (4 at 3.09 and 2 at 3.12 Å) [octahedron, angles 85 to 93°]", "Ag1": "6 Ba (2 at 3.25 and 4 at 3.48 Å) [octahedron, angles 79 to 101°]", "Ag2": "7 Ba at 3.43 to 3.69 Å", "Ag3": "7 Ba at 3.42 to 3.59 Å"}, "lowest_mixture_of_other_formulas": [{"formula": "BaAg", "space_group": "Pnma", "share_of_atoms": 0.526, "formation_energy_eV_per_atom": -0.267, "structure_is_from": "the Materials Project"}, {"formula": "Ba4Pt", "space_group": "P2/m", "share_of_atoms": 0.263, "formation_energy_eV_per_atom": -0.463, "structure_is_from": "OQMD"}, {"formula": "Ba3Pt", "space_group": "R-3", "share_of_atoms": 0.21, "formation_energy_eV_per_atom": -0.579, "structure_is_from": "our own calculations"}], "energy_above_that_mixture_meV_per_atom": 51}, "structure": {"cell": {"a": 18.896, "b": 8.924, "c": 10.643, "beta": 106.02}, "sites": [["Ba", "4i", 0.0109, 0, 0.8098], ["Ba", "4i", 0.4978, 0, 0.2085], ["Ba", "8j", 0.1484, 0.247, 0.5648], ["Ba", "8j", 0.1698, 0.2629, 0.0974], ["Pt", "4g", 0, 0.2554, 0], ["Ag", "2c", 0, 0, 0.5], ["Ag", "4i", 0.3014, 0, 0.64], ["Ag", "4i", 0.3112, 0, 0.1634]], "relaxed_in": "r²SCAN", "before_relaxation": {"source": "a calculated one from the Alexandria database", "space_group": "C2/m", "cell": {"a": 19.087, "b": 9.022, "c": 10.667, "beta": 105.93}, "sites": [["Ba", "4i", 0.0104, 0, 0.8102], ["Ba", "4i", 0.4983, 0, 0.211], ["Ba", "8j", 0.147, 0.2461, 0.5636], ["Ba", "8j", 0.1693, 0.2627, 0.0981], ["Pt", "4g", 0, 0.2572, 0], ["Ag", "2c", 0, 0, 0.5], ["Ag", "4i", 0.2998, 0, 0.6375], ["Ag", "4i", 0.311, 0, 0.1644]]}}, "notes_on_the_results": {"notes": ["No lower state came from starting with parallel or opposed spins."]}, "run_times": {"relaxation_and_ground_state": ["The learned potential PET-MAD, first guess at the structure, which DFT may not use (19 atoms): 11 s on 4 vCPUs (AMD EPYC).", "Our DFT code, r²SCAN single point, 13 runs (19 atoms): from 18 s (48 k-points, light settings) to 4.0 min (48 k-points, spin-polarised, light settings) on 16 vCPUs (Intel Xeon), summing to 20 min.", "Our DFT code, r²SCAN relaxation, 2 runs (19 atoms): 37 s (48 k-points, 5 steps) and 75 s (120 k-points, 2 steps) on 16 vCPUs (Intel Xeon).", "Our DFT code, r²SCAN single point with band energies (19 atoms, 72 k-points, bands at 103 k-points): 1.9 min on 16 vCPUs (Intel Xeon).", "Our DFT code, r²SCAN single point with density of states (19 atoms, 30 k-points, 240-point k-mesh for the density of states): 63 s on 16 vCPUs (Intel Xeon).", "Our DFT code, r²SCAN+SOC single point with density of states (19 atoms, 30 k-points, 240-point k-mesh for the density of states): 3.8 min on 16 vCPUs (Intel Xeon).", "Together these used 7.8 vCPU-hours."]}}